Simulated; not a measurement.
{"material": "amorphous SiO₂/largely crystalline HfO₂ with an oxide layer of 50% Ga and 50% Gd", "family": "dipole layers between amorphous silica and largely crystalline hafnia", "design": {"dopant": "Ga", "codopant": "Gd", "share": 50}, "added_cations_1e14_per_cm2": {"Ga": 3.63, "Gd": 3.63}, "method": "Learned potentials made this structure. NEP89 quenched the two films, and PET-MAD relaxed them, and then, with every mass set to 25 u, melted the middle of the stack at 5000 K, held it at 3200 K for 4.5 ps, cooled it to 1400 K in 9 ps and then to 100 K, and relaxed it. r²SCAN in VASP at 420 eV (PAW, Γ point, dipole correction) then relaxed it for up to 12 steps, towards 0.12 eV/Å. Atoms tagged 0 stayed where the potentials put them, and those tagged 2 moved as one body. A threshold shift is the vacuum step of a blank, which is the same stack with a layer of HfO₂, less this stack's. The learned potential is poor for open 4f shells, so it melted Y in place of Gd, and only the DFT relaxation tells the two apart. There Gd is trivalent, with its 4f electrons held in the core, so their levels are left out of the gap. Our DFT code has no PAW file of Eu, Gd or Yb with 4f in the core, so VASP calculated these cells. The undoped ones are our DFT code's.", "check_against_measurements": "This method missed its check: for six elements, differences between mean shifts were 0.32 V off, where 0.25 was allowed and predicting no change gives 0.44. That supports a large change's direction, and not its size. The other quantities are unchecked. No measured shift was compared for Ga. Measured with Gd alone, in other stacks: about −0.35 V from a cap of unknown dose, though +0.11 V without the gate's silicon overlayer (Caraveo-Frescas et al., Applied Physics Letters, 2012).", "limits": "There is no silicon channel, gate metal or fixed charge, and the layer was put at the interface by hand. The potentials have no explicit long-range electrostatics. PET-MAD's energies favour large dipoles more than r²SCAN's do, so it probably exaggerates differences between layers. The slab's free faces can set its gap. The melt's height is fixed by an assumed volume for each oxide, which the added thickness mostly repeats.", "note": "This is one small glass. Its step scatters from glass to glass by 0.6 to 1.2 V, depending on the layer, so only the mean of many is a prediction. A state's shares are of its weight inside VASP's PAW spheres, and another division would give other shares.", "zero_of_the_shifts": "The blank only adds HfO₂ to HfO₂, which should shift nothing, yet its vacuum step lies 0.26 ± 0.05 V from that of the stack with no layer, for an unknown cause. So the zero of these shifts is unsure by about that much, and those from the blank were mostly more negative than the measured ones. This layer's mean shift is negative from the blank and positive from the stack with no layer, so the calculation doesn't show which way it moves a threshold.", "threshold_shift_of_all_cells_V": {"mean": -0.247, "standard_error": 0.072, "cells": 127, "mean_from_the_stack_with_no_layer": 0.017}, "r2SCAN": {"vacuum_step_hafnia_less_silica_eV": -2.397, "slab_gap_eV": 3.511, "highest_filled_state_shares": {"O": 0.93, "Si": 0.0, "Hf": 0.01, "Gd": 0.01, "Ga": 0.05}, "lowest_empty_state_shares": {"O": 0.15, "Si": 0.0, "Hf": 0.85, "Gd": 0.0, "Ga": 0.0}, "threshold_shift_V": 0.539, "largest_force_left_eV_per_angstrom": 0.111, "dopants": {"Ga": {"effective_coordination_number": 4.51, "oxygen_bond_angstrom": 1.923, "share_of_its_oxygens_on_Si": 0.38, "share_of_its_oxygens_on_Hf": 0.5}, "Gd": {"effective_coordination_number": 4.89, "oxygen_bond_angstrom": 2.285, "share_of_its_oxygens_on_Si": 0.5, "share_of_its_oxygens_on_Hf": 0.56}}, "Si_O_Si_bridges": 43, "oxygens_on_one_Si": 10, "O_O_bonds": 0}, "structure_from_the_learned_potentials": {"cell_angstrom": [10.5, 10.5, 29.0], "elements": "O O Si O Si O O O O O Si Si O O O O O O O Si O O Si O O O O O Si O O O O Si O Si O Si O O Si O O O Si O O O Si O Si Si Si Si Si O O O O O O O O O Si Si Si Si O Si O Si Hf O O O Hf Hf O O O O O O Hf Hf O O O O O O O O O O O O O O O Hf Hf O O Hf Hf O O Hf Hf O O O Hf O O Hf Hf Hf O Hf O O O O O Hf O O Hf Hf O Hf O O O O Hf Hf O O Hf Hf O O O O O Gd Ga Ga Ga O Gd Ga Gd O O O O O O Gd", "tags": "00010011011110000011101100110101000001010110010010111111110011111000000011221221212122212111122122222211211112222122112211212112221121111212111211111111111111111111", "positions_angstrom": [[3.497, 2.172, 6.238], [4.709, 10.22, 8.565], [0.591, 2.062, 8.6], [7.37, 2.545, 9.273], [2.102, 1.363, 6.248], [1.678, 7.81, 5.14], [9.028, 5.076, 12.876], [4.772, 0.143, 13.003], [9.574, 1.588, 8.256], [8.629, 0.538, 10.545], [6.734, 3.966, 9.717], [8.594, 5.709, 11.432], [5.489, 4.166, 10.772], [1.025, 2.388, 5.583], [9.637, 4.157, 6.331], [4.038, 8.484, 5.792], [7.383, 0.137, 8.207], [5.687, 0.768, 6.398], [5.154, 7.381, 10.495], [3.935, 4.686, 11.106], [9.693, 6.501, 10.556], [10.448, 8.305, 8.873], [4.541, 0.992, 9.57], [7.999, 4.594, 10.495], [1.365, 6.654, 7.521], [8.922, 6.267, 7.952], [7.744, 7.896, 9.59], [2.39, 7.804, 9.8], [2.509, 8.99, 5.898], [9.869, 0.06, 13.02], [2.26, 10.498, 5.373], [0.866, 2.155, 10.19], [4.19, 7.248, 8.169], [8.236, 1.189, 9.075], [9.948, 6.637, 5.605], [6.011, 10.142, 7.539], [7.526, 5.428, 5.911], [3.806, 6.983, 9.657], [5.747, 3.474, 6.313], [6.536, 9.2, 11.57], [4.978, 2.168, 6.853], [6.217, 8.315, 14.703], [7.419, 6.784, 11.903], [4.911, 2.234, 8.496], [9.001, 5.64, 6.46], [4.842, 7.259, 16.678], [5.216, 6.1, 6.273], [1.629, 1.094, 7.797], [9.856, 3.611, 13.058], [0.963, 3.523, 7.96], [5.114, 7.127, 15.069], [9.216, 7.269, 9.187], [6.017, 0.164, 11.98], [1.648, 2.659, 11.553], [6.677, 7.811, 10.822], [4.516, 0.106, 16.203], [3.5, 5.412, 9.723], [3.087, 3.332, 11.24], [6.573, 4.87, 8.366], [2.074, 9.091, 7.451], [7.29, 0.698, 12.887], [5.764, 1.045, 10.666], [9.027, 2.485, 12.214], [0.915, 7.274, 16.652], [8.811, 0.892, 12.134], [6.244, 4.941, 6.759], [4.938, 7.596, 6.801], [1.471, 7.997, 8.446], [6.199, 8.6, 7.073], [1.042, 6.544, 5.922], [1.518, 5.007, 5.638], [0.704, 3.779, 6.358], [1.211, 1.201, 18.365], [2.878, 7.611, 18.202], [6.372, 6.452, 22.044], [9.872, 3.929, 21.855], [6.283, 8.978, 19.749], [8.121, 5.336, 22.337], [8.117, 9.215, 23.79], [6.772, 7.324, 18.88], [6.371, 3.927, 21.853], [8.084, 2.513, 19.894], [2.871, 6.451, 22.046], [9.132, 8.44, 14.576], [4.62, 5.337, 22.336], [1.12, 0.089, 22.322], [8.124, 6.776, 23.857], [6.145, 2.156, 18.369], [9.87, 1.208, 22.036], [1.136, 7.806, 19.985], [8.161, 10.118, 20.029], [3.289, 2.204, 18.7], [4.659, 4.796, 20.132], [4.618, 9.216, 23.794], [4.621, 6.776, 23.86], [8.405, 6.799, 16.47], [6.368, 9.18, 21.841], [4.619, 3.962, 23.806], [9.871, 6.454, 22.035], [4.619, 1.521, 23.851], [9.871, 9.182, 21.839], [6.372, 7.926, 23.427], [4.745, 6.373, 18.459], [4.599, 10.343, 20.061], [2.871, 9.177, 21.84], [7.965, 1.072, 18.308], [9.805, 3.657, 19.65], [1.075, 2.645, 19.824], [9.926, 3.186, 14.571], [1.12, 5.337, 22.335], [9.871, 7.924, 23.422], [1.122, 3.963, 23.807], [1.12, 1.52, 23.853], [2.837, 5.168, 18.256], [2.871, 7.926, 23.427], [2.87, 1.203, 22.035], [9.527, 7.562, 18.598], [4.596, 0.776, 18.085], [9.871, 2.67, 23.435], [6.37, 2.669, 23.433], [1.096, 5.101, 20.222], [9.807, 8.351, 16.488], [8.119, 3.962, 23.809], [3.616, 7.541, 14.52], [2.869, 3.927, 21.851], [10.161, 10.012, 17.907], [4.586, 7.76, 19.981], [4.619, 0.087, 22.321], [1.116, 6.775, 23.857], [6.37, 1.204, 22.039], [1.079, 6.374, 18.501], [2.752, 3.842, 19.734], [8.12, 1.52, 23.855], [2.859, 8.921, 19.746], [0.796, 9.596, 15.348], [6.411, 5.026, 18.099], [6.381, 10.099, 18.097], [1.119, 9.215, 23.793], [10.036, 9.095, 19.741], [8.12, 0.09, 22.322], [9.764, 2.076, 18.153], [0.771, 7.13, 13.385], [6.514, 3.816, 19.665], [2.87, 2.669, 23.431], [2.738, 10.168, 18.126], [9.881, 5.054, 18.219], [3.246, 0.673, 10.439], [5.873, 5.812, 14.618], [0.73, 3.832, 12.231], [10.244, 1.228, 15.384], [2.994, 0.149, 12.216], [0.329, 8.918, 13.598], [2.538, 7.169, 12.995], [1.436, 1.619, 16.532], [7.866, 6.642, 14.4], [8.147, 6.148, 18.224], [6.347, 10.384, 15.097], [8.109, 5.08, 20.158], [1.842, 1.495, 12.653], [1.139, 10.363, 20.184], [2.191, 9.092, 12.68], [3.587, 5.809, 12.237], [8.094, 0.737, 16.26], [2.724, 8.789, 16.25]]}, "structure_after_r2SCAN": {"cell_angstrom": [10.5, 10.5, 29.0], "elements": "O O Si O Si O O O O O Si Si O O O O O O O Si O O Si O O O O O Si O O O O Si O Si O Si O O Si O O O Si O O O Si O Si Si Si Si Si O O O O O O O O O Si Si Si Si O Si O Si Hf O O O Hf Hf O O O O O O Hf Hf O O O O O O O O O O O O O O O Hf Hf O O Hf Hf O O Hf Hf O O O Hf O O Hf Hf Hf O Hf O O O O O Hf O O Hf Hf O Hf O O O O Hf Hf O O Hf Hf O O O O O Gd Ga Ga Ga O Gd Ga Gd O O O O O O Gd", "tags": "00010011011110000011101100110101000001010110010010111111110011111000000011221221212122212111122122222211211112222122112211212112221121111212111211111111111111111111", "positions_angstrom": [[3.497, 2.172, 6.238], [4.709, 10.22, 8.565], [0.591, 2.062, 8.6], [7.36, 2.528, 9.269], [2.102, 1.363, 6.248], [1.678, 7.81, 5.14], [9.081, 5.035, 12.798], [4.784, 0.084, 12.977], [9.574, 1.588, 8.256], [8.647, 0.529, 10.531], [6.737, 3.952, 9.7], [8.629, 5.68, 11.369], [5.504, 4.14, 10.762], [1.025, 2.388, 5.583], [9.637, 4.157, 6.331], [4.038, 8.484, 5.792], [7.383, 0.137, 8.207], [5.687, 0.768, 6.398], [5.167, 7.313, 10.484], [3.939, 4.631, 11.046], [9.724, 6.481, 10.513], [10.448, 8.305, 8.873], [4.534, 0.99, 9.565], [8.023, 4.558, 10.46], [1.365, 6.654, 7.521], [8.922, 6.267, 7.952], [7.754, 7.902, 9.566], [2.392, 7.759, 9.8], [2.509, 8.99, 5.898], [9.889, 0.016, 12.974], [2.26, 10.498, 5.373], [0.869, 2.122, 10.19], [4.19, 7.248, 8.169], [8.236, 1.189, 9.075], [9.948, 6.637, 5.605], [6.011, 10.142, 7.539], [7.526, 5.428, 5.911], [3.807, 6.931, 9.643], [5.747, 3.474, 6.313], [6.533, 9.18, 11.519], [4.978, 2.168, 6.853], [6.22, 8.094, 14.549], [7.455, 6.753, 11.844], [4.911, 2.234, 8.496], [9.001, 5.64, 6.46], [4.982, 6.938, 16.512], [5.216, 6.1, 6.273], [1.629, 1.094, 7.797], [9.919, 3.599, 13.03], [0.963, 3.523, 7.96], [5.145, 6.878, 14.885], [9.221, 7.274, 9.166], [6.019, 0.138, 11.948], [1.681, 2.609, 11.53], [6.682, 7.781, 10.788], [4.682, -0.093, 16.101], [3.519, 5.351, 9.655], [3.124, 3.26, 11.2], [6.573, 4.87, 8.366], [2.074, 9.091, 7.451], [7.312, 0.649, 12.85], [5.76, 1.046, 10.658], [9.057, 2.451, 12.256], [1.017, 7.124, 16.532], [8.825, 0.867, 12.111], [6.244, 4.941, 6.759], [4.938, 7.596, 6.801], [1.471, 7.997, 8.446], [6.199, 8.6, 7.073], [1.042, 6.544, 5.922], [1.518, 5.007, 5.638], [0.704, 3.779, 6.358], [1.402, 0.958, 18.25], [3.04, 7.368, 18.02], [6.551, 6.154, 21.86], [10.051, 3.63, 21.671], [6.454, 8.72, 19.576], [8.301, 5.038, 22.153], [8.297, 8.917, 23.606], [6.93, 7.057, 18.739], [6.551, 3.629, 21.669], [8.29, 2.29, 19.716], [3.051, 6.153, 21.862], [9.056, 8.442, 14.557], [4.8, 5.039, 22.152], [1.299, -0.209, 22.138], [8.304, 6.478, 23.673], [6.313, 1.9, 18.273], [10.05, 0.91, 21.852], [1.306, 7.558, 19.785], [8.328, 9.863, 19.9], [3.478, 1.961, 18.584], [4.837, 4.541, 19.963], [4.798, 8.918, 23.61], [4.801, 6.478, 23.676], [8.557, 6.598, 16.355], [6.548, 8.881, 21.657], [4.799, 3.664, 23.622], [10.051, 6.156, 21.851], [4.798, 1.222, 23.667], [10.051, 8.884, 21.655], [6.551, 7.628, 23.243], [4.909, 6.115, 18.28], [4.786, 10.076, 19.91], [3.051, 8.879, 21.656], [8.153, 0.834, 18.193], [10.002, 3.425, 19.46], [1.26, 2.417, 19.661], [10.035, 3.23, 14.559], [1.299, 5.038, 22.151], [10.051, 7.626, 23.238], [1.301, 3.665, 23.623], [1.3, 1.222, 23.669], [3.011, 4.925, 18.087], [3.051, 7.627, 23.243], [3.05, 0.905, 21.851], [9.651, 7.335, 18.479], [4.776, 0.547, 17.96], [10.05, 2.372, 23.25], [6.55, 2.371, 23.249], [1.28, 4.86, 20.044], [9.894, 8.193, 16.394], [8.299, 3.664, 23.625], [3.631, 7.318, 14.412], [3.049, 3.629, 21.667], [10.284, 9.805, 17.816], [4.754, 7.518, 19.778], [4.799, -0.211, 22.137], [1.296, 6.477, 23.673], [6.55, 0.906, 21.854], [1.273, 6.14, 18.304], [2.933, 3.604, 19.56], [8.3, 1.222, 23.671], [3.033, 8.65, 19.569], [0.806, 9.448, 15.28], [6.578, 4.756, 17.936], [6.576, 9.858, 17.942], [1.299, 8.917, 23.609], [10.206, 8.838, 19.599], [8.3, -0.208, 22.137], [9.964, 1.855, 17.982], [0.684, 7.081, 13.256], [6.688, 3.556, 19.493], [3.05, 2.371, 23.247], [2.92, 9.944, 18.011], [10.085, 4.821, 18.042], [3.239, 0.646, 10.434], [5.92, 5.589, 14.384], [0.78, 3.805, 12.19], [10.365, 1.215, 15.329], [3.014, 0.106, 12.211], [0.288, 8.877, 13.518], [2.478, 7.107, 12.894], [1.668, 1.375, 16.43], [7.922, 6.499, 14.293], [8.318, 5.891, 18.083], [6.555, 10.161, 15.011], [8.296, 4.824, 19.98], [1.855, 1.463, 12.66], [1.313, 10.102, 20.032], [2.204, 9.048, 12.715], [3.537, 5.766, 12.145], [8.262, 0.603, 16.186], [2.8, 8.662, 16.065]]}, "run_times": ["melt and quench of 2 cells with the learned potential PET-MAD, 64 runs (164 atoms): 2,057 to 6,006 s each on 4 vCPUs (AMD EPYC, Intel Xeon).", "r²SCAN relaxation in VASP, 128 runs (164 atoms): 803 to 10,857 s each on 16 vCPUs (AMD EPYC, Intel Xeon).", "HSE06 single point in VASP, 4 runs (164 atoms): 1,574 to 2,315 s each on 16 vCPUs (AMD EPYC, Intel Xeon)."]}